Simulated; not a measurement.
{"formula": "Ca2CrTa2O8", "space_group": "P-1", "property": "band gap", "method": {"name": "HSE06, without phonons or spin–orbit coupling, but for the values that name the coupling", "program": "dft", "known_error": "In our tests on 44 magnetic insulators of 3d metals, HSE06 missed the measured gap, mostly an edge of absorption, by 0.7 eV on average, and was usually too wide."}, "notes": ["HSE06's band edges were sought on its k-mesh, at points where the ground state's bands lie at or near their edges, and where its own levels pointed to a narrower gap. So a place that symmetry doesn't fix is usually taken from those bands, and is only rough.", "Excitations within a partly filled d shell can absorb light far below this gap.", "That is with the moments along c, and is only an estimate, since a magnet's band edges may be other states in the two methods.", "Coordinates of k are in the reciprocal axes of the conventional cell.", "The remaining notes are on the crystal's structure and ground state.", "r²SCAN+U can choose the wrong magnetic order, or give one to a crystal that really has none."], "caution": "The crystal's structure or ground state is in some doubt; see the notes after the results.", "values": {"band_gap_eV": 3.52, "gap_type": "indirect, but nearly direct", "valence_top_at": "near k = (−0.21, 0.1, 0.33)", "conduction_bottom_at": "near k = (0.45, 0.19, −0.18)", "least_direct_gap_eV": 3.55, "least_direct_gap_at": "near k = (0.45, 0.19, −0.18)", "band_gap_with_spin_orbit_eV": 3.51, "sizes_of_the_largest_moments_within_atomic_spheres_μB": {"Cr": 3.07}}, "structure": {"cell": {"a": 5.346, "b": 6.576, "c": 9.759, "alpha": 105.17, "beta": 90.88, "gamma": 92.28}, "sites": [["Ca", "2i", 0.2476, 0.3768, 0.4145], ["Ca", "2i", 0.2517, 0.9473, 0.5812], ["Cr", "2i", 0.2404, 0.1519, 0.008], ["Ta", "2i", 0.2482, 0.7821, 0.2293], ["Ta", "2i", 0.2619, 0.4992, 0.7671], ["O", "2i", 0.0196, 0.2339, 0.6302], ["O", "2i", 0.0661, 0.498, 0.1448], ["O", "2i", 0.0905, 0.9305, 0.1109], ["O", "2i", 0.1678, 0.6347, 0.6242], ["O", "2i", 0.339, 0.0393, 0.3694], ["O", "2i", 0.4124, 0.2688, 0.8548], ["O", "2i", 0.4631, 0.7252, 0.8666], ["O", "2i", 0.4773, 0.6435, 0.3696]], "relaxed_in": "r²SCAN+U (U = 1 eV on Cr)", "starting_structure": "a calculated one from the Materials Project"}, "ground_state": {"method": "r²SCAN+U", "program": "dft", "energy_above_hull_meV_per_atom": 135, "band_gap_eV": 2.24, "band_gap_with_spin_orbit_eV": 2.23, "magnetic_order": "antiferromagnetic"}, "notes_on_the_results": {"notes": ["The gap with spin–orbit coupling is HSE06's, less the 0.01 eV that the coupling takes from the gap in r²SCAN+U on this structure.", "The remaining notes are on the crystal's structure and ground state.", "The lowest calculated mixture of competing phases rests on the fitted energy of Cr, with which that metal's compounds are usually off by 0.1 eV for each of its atoms, and seldom by over 0.3. Alloys and other metal-rich compounds of Cr are left out in r²SCAN+U, and one of them might lower the mixture."]}, "run_times": {"this_property": ["HSE06 single point with band energies (26 atoms, 24 k-points, bands at 8 k-points, spin-polarised): 2.0 min on 16 vCPUs (AMD EPYC)."]}}